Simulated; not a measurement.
{"formula": "CaAl2O(BO3)2", "space_group": "R-3c", "property": "thermal expansion", "method": {"name": "the quasi-harmonic approximation to first order (Grüneisen's relation), by finite displacements in r²SCAN", "program": "The DFT code for the forces and stresses, with our own scripts for the phonons and their sums", "known_error": "In our test of r²SCAN on 31 insulators without moments, mostly simple and all bonded in three dimensions, the mean coefficient near 300 K was typically 9% from the measured one, and nine in ten were within 20%, while the seven whose axes were compared, all uniaxial, were typically 1 × 10⁻⁶/K off along an axis and 4 at worst, which a crystal that expands more may exceed."}, "notes": ["The phonons are frozen waves at 7 special wavevectors, in supercells of up to 96 atoms, with the crystal pulled and pushed by up to 0.8%.", "The modes and the stiffness are kept as at 0 K, so above 300 K a real crystal's coefficient usually rises further than these do.", "The full quasi-harmonic approximation, which lets the crystal soften as it swells and here, as a simplification, takes each frequency as a straight line in the strain, tends to overshoot in insulators.", "The listed modes are at the volume of 0 K, and their Grüneisen parameters are for pressure from all sides. A single mode's is less sure than a group's, above all at a low frequency.", "Left out are defects, melting and other changes of phase, and any anharmonicity beyond the modes' shift with strain.", "A mean coefficient is over the directions, and at one temperature unless a range is named. The bulk moduli are Reuss's bound. Those at 0 and 300 K are the static lattice's at those temperatures' volumes, so they have only the softening that comes from swelling. The modes are grouped by frequency, and their Grüneisen parameters are weighted by heat capacity. Those, the thermal pressures and any compliances are at the volume of 0 K with zero-point motion, and the mean coefficient is the thermal pressure over three times the modulus there.", "Wavevectors q are in the reciprocal axes of the conventional cell.", "The remaining notes are on the crystal's structure and ground state.", "The gap in r²SCAN is typically 20 to 30% too narrow, by our tests."], "structure": {"cell": {"a": 4.821, "c": 46.675}, "sites": [["Ca", "6b", 0, 0, 0], ["Al", "12c", 0, 0, 0.2141], ["B", "12c", 0, 0, 0.1343], ["O", "6a", 0, 0, 0.25], ["O", "36f", 0.0316, 0.4032, 0.0314]], "relaxed_in": "r²SCAN", "starting_structure": "a calculated one from the Materials Project"}, "values": {"mean_linear_expansion_at_300_K_1e-6_per_K": 0.0, "expansion_by_axis_at_300_K_1e-6_per_K": {"a": -0.6, "b": -0.6, "c": 1.2}, "thermal_pressure_by_axis_at_300_K_MPa_per_K": {"a": -0.1, "b": -0.1, "c": 0.1}, "compliances_at_0_K_per_TPa": {"S11 + S12": 4.46, "S13": -1.82, "S33": 7.76}, "mean_linear_expansion_by_temperature_1e-6_per_K": {"100 K": -2.1, "200 K": -1.0, "300 K": 0.0, "400 K": 0.6, "500 K": 1.1, "700 K": 1.7, "1000 K": 2.0, "1300 K": 2.2}, "mean_linear_expansion_from_300_to_1000_K_1e-6_per_K": 1.4, "fully_quasi_harmonic_expansion_at_300_K_1e-6_per_K": -0.1, "mean_gruneisen_parameter_at_300_K": -0.01, "mean_frequency_by_third_of_the_modes_cm-1": {"lowest": 175, "middle": 458, "highest": 1012}, "gruneisen_parameter_by_third_of_the_modes": {"lowest": -0.7, "middle": 0.8, "highest": 0.6}, "part_of_mean_expansion_by_third_of_the_modes_1e-6_per_K": {"lowest": -2.3, "middle": 1.8, "highest": 0.4}, "thermal_pressure_at_300_K_MPa_per_K": -0.01, "zero_point_swelling_percent_of_volume": 0.7, "volume_at_300_K_Å3_per_atom": 13.12, "density_at_300_K_g_per_cm3": 2.4, "static_bulk_modulus_GPa": 109, "bulk_modulus_at_0_K_GPa": 106, "bulk_modulus_at_300_K_GPa": 107, "heat_capacity_at_constant_pressure_at_300_K_J_per_K_mol_atoms": 15.3, "specific_heat_at_300_K_J_per_g_K": 0.806, "calculated_wavevectors": [{"at": "q = (0, 0, 3/2)", "percent_of_zone": 6.2, "modes_as_cm-1_and_gruneisen_parameter": [[27, -6.4], [27, -6.4], [27, -6.4], [27, -6.4], [86, 1.5], [86, 1.5], [88, -2.8], [88, -2.8], [88, -2.8], [88, -2.8], [126, -2.3], [126, -2.3], [126, -2.3], [126, -2.3], [198, 0.84], [198, 0.84], [198, 0.84], [198, 0.84], [224, 0.84], [224, 0.84], [275, 1.27], [275, 1.27], [275, 1.27], [275, 1.27], [277, 0.53], [277, 0.53], [307, 0.84], [307, 0.84], [310, 0.12], [310, 0.12], [310, 0.12], [310, 0.12], [404, 1.97], [404, 1.97], [494, 1.06], [494, 1.06], [506, 0.74], [506, 0.74], [506, 0.74], [506, 0.74], [512, 0.73], [512, 0.73], [512, 0.73], [512, 0.73], [653, 0.47], [653, 0.47], [728, 0.87], [728, 0.87], [728, 0.87], [728, 0.87], [731, 0.89], [731, 0.89], [731, 0.89], [731, 0.89], [764, 0.08], [764, 0.08], [788, 0.27], [788, 0.27], [1013, 0.49], [1013, 0.49], [1022, 0.5], [1022, 0.5], [1158, 1.04], [1158, 1.04], [1267, 0.62], [1267, 0.62], [1267, 0.62], [1267, 0.62], [1278, 0.62], [1278, 0.62], [1278, 0.62], [1278, 0.62]]}, {"at": "q = (0, 1/4, 5/4)", "percent_of_zone": 25.0, "modes_as_cm-1_and_gruneisen_parameter": [[71, -2.9], [74, -6.1], [91, -2.0], [100, -3.0], [104, -0.8], [108, -3.8], [125, -2.2], [129, -1.5], [144, 0.6], [154, -1.4], [163, -0.2], [164, -0.7], [173, 0.0], [177, 0.34], [182, 0.57], [188, 0.06], [203, 1.12], [205, 0.82], [227, 2.16], [228, 1.53], [242, 0.28], [247, 0.76], [263, 0.69], [271, 0.73], [273, 0.98], [295, 1.02], [304, -0.04], [314, 0.11], [329, 0.56], [331, 0.72], [334, 0.79], [339, 0.99], [402, 1.7], [406, 1.87], [462, 1.01], [464, 1.1], [485, 0.75], [485, 0.77], [488, 0.79], [488, 0.78], [522, 0.86], [525, 0.91], [541, 0.68], [552, 0.69], [636, 0.62], [636, 0.57], [724, 0.81], [727, 0.69], [730, 0.73], [731, 0.73], [733, 0.47], [733, 0.44], [733, 0.64], [736, 0.58], [747, 0.38], [753, 0.44], [780, 0.56], [782, 0.56], [1015, 0.54], [1015, 0.54], [1021, 0.53], [1022, 0.53], [1088, 1.14], [1091, 1.13], [1277, 0.62], [1278, 0.62], [1286, 0.62], [1287, 0.62], [1323, 0.57], [1326, 0.57], [1373, 0.57], [1378, 0.56]]}, {"at": "q = (1/4, 0, 1)", "percent_of_zone": 12.5, "modes_as_cm-1_and_gruneisen_parameter": [[62, -6.5], [85, -2.8], [92, -4.0], [97, -0.6], [104, -1.6], [109, -2.6], [122, -4.2], [135, -1.0], [139, 0.6], [150, -1.0], [162, -0.4], [165, -0.7], [172, 0.56], [178, -0.56], [190, 0.96], [194, 0.19], [198, 0.79], [199, 0.81], [221, 1.89], [233, 2.07], [241, 0.34], [247, 0.56], [266, 1.26], [271, 0.27], [275, 0.67], [291, 1.14], [311, 0.05], [314, 0.28], [322, 0.36], [326, 0.75], [337, 0.83], [344, 0.98], [401, 1.69], [407, 1.87], [462, 1.04], [464, 1.09], [485, 0.76], [485, 0.75], [488, 0.8], [489, 0.78], [521, 0.89], [529, 0.81], [536, 0.81], [555, 0.64], [634, 0.58], [639, 0.6], [724, 0.8], [726, 0.71], [730, 0.84], [731, 0.6], [733, 0.52], [733, 0.62], [734, 0.49], [737, 0.38], [746, 0.68], [753, 0.25], [781, 0.6], [782, 0.52], [1015, 0.54], [1015, 0.54], [1021, 0.53], [1023, 0.53], [1087, 1.14], [1092, 1.13], [1277, 0.62], [1278, 0.62], [1286, 0.62], [1287, 0.62], [1321, 0.57], [1331, 0.57], [1362, 0.57], [1387, 0.56]]}, {"at": "q = (1/2, 0, 1/2)", "percent_of_zone": 6.2, "modes_as_cm-1_and_gruneisen_parameter": [[89, -3.8], [89, -3.8], [99, -3.1], [99, -3.1], [111, -3.2], [111, -3.2], [128, -1.7], [128, -1.7], [157, 0.3], [157, 0.3], [185, 1.04], [185, 1.04], [190, 1.29], [190, 1.29], [207, 0.6], [207, 0.6], [229, 0.48], [229, 0.48], [236, 0.69], [236, 0.69], [261, 0.06], [261, 0.06], [277, 0.45], [277, 0.45], [312, 0.49], [312, 0.49], [330, 0.35], [330, 0.35], [335, 0.31], [335, 0.31], [373, 1.15], [373, 1.15], [394, 1.07], [394, 1.07], [440, 0.74], [440, 0.74], [456, 0.94], [456, 0.94], [465, 1.06], [465, 1.06], [509, 1.21], [509, 1.21], [532, 1.1], [532, 1.1], [626, 0.59], [626, 0.59], [722, 0.75], [722, 0.75], [731, 0.64], [731, 0.64], [738, 0.16], [738, 0.16], [740, 0.76], [740, 0.76], [743, 0.22], [743, 0.22], [772, 0.8], [772, 0.8], [1023, 0.55], [1023, 0.55], [1025, 0.55], [1025, 0.55], [1075, 1.18], [1075, 1.18], [1289, 0.63], [1289, 0.63], [1295, 0.62], [1295, 0.62], [1358, 0.55], [1358, 0.55], [1377, 0.56], [1377, 0.56]]}, {"at": "q = (0, 1/2, 1)", "percent_of_zone": 12.5, "modes_as_cm-1_and_gruneisen_parameter": [[68, -10.0], [91, -2.8], [94, -3.0], [102, -2.2], [113, -3.9], [132, -2.6], [135, -0.9], [141, -0.2], [142, -1.6], [151, 0.1], [171, 1.23], [183, 1.56], [192, 1.73], [197, 1.43], [208, 1.28], [214, 0.04], [223, 0.11], [229, 0.04], [234, -0.13], [239, 2.0], [246, -0.35], [274, 0.86], [280, 0.06], [281, 0.43], [298, 0.39], [319, 0.38], [320, 0.11], [329, 0.35], [339, 0.28], [354, 1.4], [355, 0.2], [379, 1.29], [391, 1.2], [396, 0.98], [438, 0.71], [442, 0.79], [453, 0.89], [459, 1.07], [462, 0.9], [466, 1.14], [506, 1.25], [512, 1.19], [532, 1.0], [532, 1.17], [626, 0.55], [627, 0.63], [720, 0.76], [725, 0.7], [730, 0.66], [733, 0.58], [736, 0.63], [738, 0.28], [739, 0.11], [742, 0.85], [743, 0.26], [744, 0.22], [770, 0.75], [775, 0.83], [1023, 0.56], [1023, 0.55], [1025, 0.56], [1026, 0.54], [1075, 1.19], [1076, 1.17], [1289, 0.63], [1289, 0.63], [1295, 0.62], [1295, 0.62], [1353, 0.54], [1368, 0.57], [1368, 0.53], [1381, 0.56]]}, {"at": "q = (1/4, 1/4, 3/4)", "percent_of_zone": 25.0, "modes_as_cm-1_and_gruneisen_parameter": [[86, -5.8], [91, -4.3], [105, -3.5], [109, -3.4], [120, -1.9], [128, -1.9], [153, -0.1], [156, -0.5], [161, -0.2], [170, -0.15], [175, 0.63], [181, 0.63], [187, 0.27], [192, -0.08], [206, 0.52], [208, 0.96], [225, 0.25], [226, 0.77], [229, 0.35], [235, 0.6], [259, 0.31], [267, 0.26], [282, 0.76], [285, 0.7], [290, 1.04], [298, 0.8], [324, 0.1], [330, 0.27], [334, 0.62], [339, 0.84], [343, 1.09], [346, 0.91], [387, 0.94], [392, 1.17], [441, 0.65], [445, 0.76], [459, 1.15], [461, 1.11], [465, 1.11], [468, 1.13], [533, 1.04], [534, 1.11], [541, 1.0], [541, 0.99], [611, 0.62], [612, 0.58], [715, 0.73], [716, 0.74], [732, 0.71], [733, 0.73], [736, 0.12], [736, 0.12], [738, 0.16], [739, 0.09], [749, 0.91], [750, 0.83], [767, 0.78], [770, 0.69], [1023, 0.55], [1024, 0.56], [1025, 0.55], [1027, 0.54], [1075, 1.19], [1076, 1.18], [1288, 0.62], [1288, 0.62], [1310, 0.63], [1310, 0.63], [1348, 0.55], [1355, 0.55], [1367, 0.55], [1377, 0.55]]}, {"at": "q = (1/4, 1/4, 3/2)", "percent_of_zone": 12.5, "modes_as_cm-1_and_gruneisen_parameter": [[83, -6.0], [83, -6.0], [108, -3.3], [108, -3.3], [132, -1.4], [132, -1.4], [156, -0.2], [156, -0.2], [161, -0.5], [161, -0.5], [175, 0.64], [175, 0.64], [189, 0.1], [189, 0.1], [211, 0.89], [211, 0.89], [225, 0.52], [225, 0.52], [231, 0.37], [231, 0.37], [263, 0.3], [263, 0.3], [282, 0.7], [282, 0.7], [295, 0.96], [295, 0.96], [328, 0.12], [328, 0.12], [336, 0.74], [336, 0.74], [344, 1.03], [344, 1.03], [389, 1.05], [389, 1.05], [443, 0.71], [443, 0.71], [460, 1.13], [460, 1.13], [467, 1.12], [467, 1.12], [534, 1.08], [534, 1.08], [541, 1.0], [541, 1.0], [612, 0.6], [612, 0.6], [715, 0.74], [715, 0.74], [733, 0.71], [733, 0.71], [737, 0.14], [737, 0.14], [738, 0.11], [738, 0.11], [750, 0.87], [750, 0.87], [769, 0.73], [769, 0.73], [1023, 0.55], [1023, 0.55], [1026, 0.55], [1026, 0.55], [1075, 1.18], [1075, 1.18], [1288, 0.62], [1288, 0.62], [1310, 0.63], [1310, 0.63], [1351, 0.55], [1351, 0.55], [1373, 0.55], [1373, 0.55]]}]}, "ground_state": {"method": "r²SCAN", "program": "dft", "energy_above_hull_meV_per_atom": 20, "magnetic_order": "none"}, "notes_on_the_results": {"notes": ["As a check, a set that samples the zone more coarsely (2 special wavevectors, in supercells of up to 96 atoms) gives a mean coefficient of 0.4 × 10⁻⁶/K and a mean Grüneisen parameter of 0.06, both at 300 K. Along an axis the two sets' coefficients differ by up to 0.5 × 10⁻⁶/K. Both sets were chosen by the learned potentials PET-OMAD and PET-MAD, which give 0.9 and −1.9 × 10⁻⁶/K for the mean coefficient at 300 K, on structures that the potentials relaxed and DFT didn't.", "In the coarser set of wavevectors, the Grüneisen parameters of the groups of modes differ by up to 0.12, and their mean frequencies by up to 1%.", "Modes with a negative Grüneisen parameter, which stiffen as the crystal swells, take 3.4 × 10⁻⁶/K from the mean coefficient, which is more than the rest adds. They lie at 96 cm⁻¹ on average, with 67% of their kinetic energy on O.", "In DFT the crystal has no imaginary mode at the wavevectors that were calculated for these numbers, near the volume that zero-point motion gives it. It is stable throughout the zone in the learned potentials PET-OMAD, PET-MAD and PET-OMat, on structures that the potentials relaxed and DFT didn't.", "A separate calculation of its harmonic spectrum, by frozen waves, found no imaginary mode at its own wavevectors."]}, "run_times": {"this_property": ["The learned potential PET-OMAD, relaxation, and quasi-harmonic phonons in supercells (24-atom unit cell): 4.7 min on 4 vCPUs (AMD EPYC).", "The learned potential PET-MAD, relaxation, and quasi-harmonic phonons in supercells (24-atom unit cell): 5.5 min on 4 vCPUs (AMD EPYC).", "The learned potential PET-OMat, relaxation, and quasi-harmonic phonons in supercells (24-atom unit cell): 4.0 min on 4 vCPUs (AMD EPYC).", "r²SCAN single point, 20 runs (24 atoms, 100 k-points): 9 to 26 s each on 4 vCPUs, summing to 4.1 min.", "r²SCAN single point, 684 runs: from 9 s (48 atoms, 25 k-points) to 42 s (96 atoms, 12 k-points) on 16 vCPUs, summing to 4.4 h.", "Together these used 72 vCPU-hours."]}}